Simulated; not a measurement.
{"title": "HF splitting its H–F bond over GaF and N, with a second HF as the proton's relay, on GaN(10-10), with one F on each top Ga and one H on each top N", "sort": "a cation's further halogenation", "process": "chemical etching, by neutral molecules or atoms in a vacuum, with no ions, light or solvent", "equation": "*GaF + *N + HF(g) + HF(g) → *GaF–F + *N–H + HF(g)", "notation": "A star marks an atom that is bound to the rest of the solid, a dot a dangling bond, and (g) one molecule or atom in the gas. A cation is written with every halogen that touches it, shared ones included, and without its other anions, so that isn't its valence.", "surface": "GaN(10-10), with one F on each top Ga and one H on each top N.", "molecules": ["HF, hydrogen fluoride"], "series": [{"series": "A molecule parts over two of the surface's atoms (the etchant: HF; the surface: GaN(10-10), with one F on each top Ga and one H on each top N; the site: 1; the cation's halogens: F; the atoms to which its halves are drawn: Ga and N)", "what_changes": "the proton's relay", "here": "HF"}, {"series": "A molecule parts over two of the surface's atoms (the etchant: HF; the proton's relay: HF; the cation's halogens: F; the atoms to which its halves are drawn: a cation and N)", "what_changes": "the surface and its site", "here": "GaN(10-10), with one F on each top Ga and one H on each top N; site 1, Ga and N"}], "method": {"slab": "The slab was cut from the bulk crystal, with 4 bilayers and the same ending on its back. That and the lowest 2 bilayers are held. The best arrangements from annealing with the learned potential PET-MAD-S were at most 0.01 eV lower in DFT. For this record DFT relaxed all but the 60 held atoms of the slab's 120 (Ga₄₈N₄₈H₁₂F₁₂), in a periodic cell of 10.85 by 10.35 Å at 118° (0.99 nm²) that is 27.5 Å high. The cell's sides and the held atoms' places were set beforehand, with our DFT code, another plane-wave PAW code.", "dft": "Plane-wave PAW DFT in VASP 6.6.1, with a cutoff of 500 eV, the Γ point alone, Gaussian smearing of 0.01 eV and a dipole correction. Each gas is one molecule in a box, at the same cutoff. The PAW datasets are VASP's F_GW_new, Ga_d, H_GW and N_GW_new, whose projectors are applied in real space on slabs. Structures were converged on r²SCAN+rVV10's own forces, to 0.03 eV/Å unless a doubt says otherwise, by our optimiser, in which a learned potential only chooses the next point. Each energy is then a single point from a fresh start, with its total moment held at a whole number. Where a closed shell on a slab had orbitals that polarise easily, or a narrow gap, a start with opposed moments was tried too, and a triplet if that won, if the gap was narrow or, in r²SCAN+rVV10, if one atom had filled and empty levels close together. A molecule with a small gap was tried at other total moments. Other methods began from r²SCAN+rVV10's moments, and on a slab kept an open shell's total. The lowest state is given, and that search can miss a lower one. The values in HSE06-D3(BJ), rev-vdW-DF2 and RPBE are such single points on r²SCAN+rVV10's structures, and not those methods' own minima or saddles. RPBE has no dispersion term, so can put a state that dispersion binds, as it does a large adsorbed molecule, far too high. Short launches in RPBE start each run, seed its spins, and print the charges of r²SCAN+rVV10's orbitals, which they then hold still. Their energies and forces, of which VASP can warn, aren't used. HSE06's exact exchange is on VASP's coarser grid (PRECFOCK = Fast), which by an estimate puts about 1% of such cases off by 0.02 to 0.05 eV, or over 10% of a small value.", "search": "Paths were searched with the potential PET-MAD (PET-MAD-S 1.6, learned from r²SCAN without spin), with D3(BJ) added. From 2 choices of reacting atoms it relaxed 153 poses with the bonds half made, tried to climb from 4 of them to saddles, and drove the bonds from 16 other starts, and found 3 paths, repeats included. 4 of the lowest paths were then tried in DFT. The record gives one that runs downhill from the gas if there is one, and otherwise the lowest, preferring those without side reactions. Each saddle has a negative curvature in DFT, and was followed down on both sides. A lower path, or another reaction altogether, may exist. Any barrier between the gas and the path's start wasn't searched for in DFT. Beside those counts, a second search from 24 new starts, with another learned potential, offered DFT two further paths. The lowest product was also sought by a second search, from new starts.", "zero_point_terms": "They are harmonic, from the vibrations of 13 atoms at and around the reacting bonds, with all the others held. DFT's are from central differences of 0.03 Å, which soften the turning of an X–H, so that a free H₂'s or HF's reads up to about 200i cm⁻¹. "}, "known_errors": ["This sort of step hasn't been checked against measurements. Where 17 saddles from the same search were set against experiments, mostly for small molecules on silicon and metals, r²SCAN+rVV10's energy from the gas was off by 0.38 eV on average (70% of their mean size), and too low in 16. These checks, and any counts of repeated searches, are from calculations in our DFT code, another code. The quickest 26 of 28 steps that were searched afresh in both codes had the same sort of outcome, though in one a search found only a part of the path. Their r²SCAN+rVV10 barriers and other energies differed by a mean 0.018 eV (under 2%), and by at most 0.05 eV but for two reaction energies (0.13 and 0.28 eV), whose searches probably found different products. The other 2 weren't compared.", "In a random 44 steps with a whole barrier, a harder search from another seed moved that by a mean 0.04 eV (3%), and lowered no highest saddle by over 0.05 eV, but in two it found only a barrier 0.3 or 0.5 eV (5 or 48%) higher. Of eight with a partial or stray path, it lowered one by 1.05 eV (75% of those barriers' mean). Of 11 with no barrier, it gave a saddle in one. ", "Energies are electronic ones, extrapolated to no smearing, with no zero-point, thermal or entropy terms and no spin–orbit coupling. They hold for this slab and coverage, and the slab's size wasn't varied for this case."], "doubts": ["Some of these results are doubtful; see the notes after them."], "reacting_bonds": {"mechanism_searched": "The molecule's F goes to Ga. Its H goes to N. The proton goes by way of a second HF, which takes it and gives up one of its own.", "site_and_mechanism": "over two bonded atoms", "bonds_to_form": ["Ga85–F121", "F123–H122", "N79–H124"], "bonds_to_break": ["F121–H122", "F123–H124"], "bonds_free_to_break_or_stay": ["Ga85–N79"]}, "outcome": "Three saddles were found on the path. On its path the gas has already split at other atoms by intermediate 1, at -0.45 eV in r²SCAN+rVV10, and the way on to the named cation is uphill.", "values": [{"quantity": "barrier, for a later part of the step", "definition": "The energy of saddle 2 less that of the adsorbed complex. It's the path's largest rise from a minimum to a later saddle. The path itself starts 0.27 eV above the latter, and no barrier between those two was calculated.", "eV": {"r²SCAN+rVV10": 1.89, "HSE06-D3(BJ)": 2.16, "rev-vdW-DF2": 1.97, "RPBE": 2.21}, "agreement": "The slab's 3 methods with dispersion span 0.27 eV, or 14% of r²SCAN+rVV10's value.", "zero_point_term_to_add_eV": {"r²SCAN+rVV10": 0.01}}, {"quantity": "saddle's energy from the gas, for a later part of the step", "definition": "The energy of saddle 2 less that of the reactants apart. It's negative where the saddle lies below the gas's level.", "eV": {"r²SCAN+rVV10": 0.69, "HSE06-D3(BJ)": 1.2, "rev-vdW-DF2": 1.01, "RPBE": 1.92}, "agreement": "The slab's 3 methods with dispersion agree on the sign, and span 0.51 eV, or 74% of r²SCAN+rVV10's value. RPBE, without dispersion, has the same sign as r²SCAN+rVV10.", "zero_point_term_to_add_eV": {"r²SCAN+rVV10": 0.17}}, {"quantity": "reverse barrier, for a part of the step", "definition": "The energy of saddle 2 less that of intermediate 3. It's the largest such rise on the way back from the path's end. Each method takes its own largest such value, among the sound states that it calculated, so in HSE06-D3(BJ) and RPBE it's from the path's end to saddle 2.", "eV": {"r²SCAN+rVV10": 1.01, "HSE06-D3(BJ)": 1.01, "rev-vdW-DF2": 0.99, "RPBE": 1.16}, "agreement": "The slab's 3 methods with dispersion span 0.02 eV, or 2% of r²SCAN+rVV10's value.", "zero_point_term_to_add_eV": {"r²SCAN+rVV10": 0.0}}, {"quantity": "adsorption energy", "definition": "The energy of the adsorbed complex less that of the reactants apart. It's negative where the gas binds, before it reacts. Only places near the reacting sites were searched.", "eV": {"r²SCAN+rVV10": -1.19, "HSE06-D3(BJ)": -0.96, "rev-vdW-DF2": -0.95, "RPBE": -0.29}, "agreement": "The slab's 3 methods with dispersion agree on the sign, and span 0.24 eV, or 20% of r²SCAN+rVV10's value. RPBE, without dispersion, has the same sign as r²SCAN+rVV10.", "zero_point_term_to_add_eV": {"r²SCAN+rVV10": 0.16}}, {"quantity": "reaction energy", "definition": "The energy of the products apart less that of the reactants apart. It's negative where the step releases energy. The surface after was relaxed from this path's end, and may not be in its lowest form.", "eV": {"r²SCAN+rVV10": 0.17, "HSE06-D3(BJ)": 0.41, "rev-vdW-DF2": 0.36, "RPBE": 0.82}, "agreement": "The slab's 3 methods with dispersion agree on the sign, and span 0.24 eV, or 141% of r²SCAN+rVV10's value. RPBE, without dispersion, has the same sign as r²SCAN+rVV10.", "zero_point_term_to_add_eV": {"r²SCAN+rVV10": 0.11}}, {"quantity": "reaction energy before anything leaves", "definition": "The energy of the path's end less that of the reactants apart.", "eV": {"r²SCAN+rVV10": -0.18, "HSE06-D3(BJ)": 0.2, "rev-vdW-DF2": 0.08, "RPBE": 0.76}, "agreement": "The slab's 3 methods with dispersion disagree on the sign, and span 0.38 eV, or 211% of r²SCAN+rVV10's value. RPBE, without dispersion, has the opposite sign to r²SCAN+rVV10.", "zero_point_term_to_add_eV": {"r²SCAN+rVV10": 0.19}}, {"quantity": "desorption energy of what leaves", "definition": "The energy of the products apart less that of the path's end. It includes the surface's relaxation afterwards, and no barrier to it was searched for.", "eV": {"r²SCAN+rVV10": 0.35, "HSE06-D3(BJ)": 0.22, "rev-vdW-DF2": 0.28, "RPBE": 0.06}, "agreement": "The slab's 3 methods with dispersion agree on the sign, and span 0.13 eV, or 37% of r²SCAN+rVV10's value. RPBE, without dispersion, has the same sign as r²SCAN+rVV10.", "zero_point_term_to_add_eV": {"r²SCAN+rVV10": -0.08}}], "notes": ["Where two minima follow each other on the path, the saddle between them wasn't located. They can differ in conformation or in bonding.", "A separate search over sites and conformers found no product of this equation alone that lies more than 0.05 eV below this path's."], "states": {"about": "All of these are r²SCAN+rVV10's, unless a key names another method. An atom's number is its place in the cell, and a bonded neighbour is any atom within about 1.3 times the sum of the covalent radii, which at a saddle can be a mere contact. Energies count from the surface before the step, with any arriving gas far away. An imaginary wavenumber is from DFT's curvature along a direction that the optimiser's model gave, so its size is roughly a lower limit. Stiff vibrations are the harmonic ones above 1300 cm⁻¹, of the atoms around the reacting bonds alone. A slab's gap and edges are those of the whole thin slab at its k-points, surface states and underside included, so they aren't the material's own. Where a molecule has no bound empty level, its LUMO is a state of its box. The dipole is the whole cell's, and is positive where its positive end is on top. Bader's charges are from VASP's smooth valence density, in basins that critic2 found, and in tests lay up to 0.23 e from those of our DFT code (about 6% of Si's, and 10% of H's). ", "in_order": [{"state": "the surface before the step", "is": "a minimum", "lengths_Å": {"Ga85–N79": 1.94}, "stiff_vibrations_per_cm": [3362], "bonded_neighbours_Å": {"N79": "Ga73 1.93, Ga61 1.94, Ga90 1.94, Ga85 1.94", "Ga85": "F97 1.78, N91 1.94, N79 1.94, N81 1.94"}, "bader_charges_e": {"N79": -1.61, "Ga85": 1.75}, "gap_eV": {"r²SCAN+rVV10": 2.89, "HSE06-D3(BJ)": 3.85}, "band_edges_from_the_vacuum_eV": {"r²SCAN+rVV10": {"highest_filled": -8.09, "lowest_empty": -5.2}, "HSE06-D3(BJ)": {"highest_filled": -8.71, "lowest_empty": -4.86}}, "dipole_e_Å": -0.02}, {"state": "the first arriving gas", "is": "a molecule of HF", "lengths_Å": {"F121–H122": 0.92}, "stiff_vibrations_per_cm": [4055], "bonded_neighbours_Å": {"F121": "H122 0.92", "H122": "F121 0.92"}, "bader_charges_e": {"F121": -0.77, "H122": 0.77}, "homo_lumo_gap_eV": {"r²SCAN+rVV10": 9.72, "HSE06-D3(BJ)": 10.73}}, {"state": "the second arriving gas", "is": "a molecule of HF", "lengths_Å": {"F123–H124": 0.92}, "stiff_vibrations_per_cm": [4055], "bonded_neighbours_Å": {"F123": "H124 0.92", "H124": "F123 0.92"}, "bader_charges_e": {"F123": -0.77, "H124": 0.77}, "homo_lumo_gap_eV": {"r²SCAN+rVV10": 9.72, "HSE06-D3(BJ)": 10.73}}, {"state": "the adsorbed complex", "is": "a minimum off the path, the lowest that was found with the gas whole, which may lie at another site", "energy_eV": -1.19, "lengths_Å": {"F123–H122": 2.87, "F121–H122": 0.94, "F123–H124": 0.95, "H124–F102": 1.64, "H122–F97": 1.73}, "stiff_vibrations_per_cm": [3361, 3523, 3629], "bonded_neighbours_Å": {"F97": "Ga85 1.82", "F102": "Ga90 1.82", "F121": "H122 0.94", "H122": "F121 0.94", "F123": "H124 0.95", "H124": "F123 0.95"}, "bader_charges_e": {"F97": -0.75, "F102": -0.75, "F121": -0.81, "H122": 0.8, "F123": -0.8, "H124": 0.78, "sum over the atoms from the gas": -0.03}, "gap_eV": {"r²SCAN+rVV10": 2.9, "HSE06-D3(BJ)": 3.86}, "dipole_e_Å": 0.0}, {"state": "the path's start", "is": "a minimum", "energy_eV": -0.93, "lengths_Å": {"Ga85–F121": 3.78, "F123–H122": 4.58, "N79–H124": 2.73, "F121–H122": 0.96, "F123–H124": 1.04, "Ga85–N79": 1.92}, "other_bonds_since_the_reactants": "Ga88–F102 and Ga90–F123 formed"}, {"state": "saddle 1", "is": "a saddle", "energy_eV": 0.54, "lengths_Å": {"Ga85–F121": 3.1, "F123–H122": 2.44, "N79–H124": 1.39, "F121–H122": 0.95, "F123–H124": 1.09, "Ga85–N79": 1.96}, "angles_deg": {"H122–F121–Ga85": 56, "N79–Ga85–F121": 91, "F121–H122–F123": 96, "H124–F123–H122": 85, "F123–H124–N79": 155, "Ga85–N79–H124": 84}, "imaginary_wavenumber_per_cm": 560, "stiff_vibrations_per_cm": [1759, 3350, 3547], "bonded_neighbours_Å": {"N79": "Ga85 1.96, Ga73 1.97, Ga61 2.02, Ga90 2.25", "Ga85": "F97 1.82, N81 1.91, N91 1.92, N79 1.96", "F121": "H122 0.95", "H122": "F121 0.95", "F123": "H124 1.09, Ga90 1.99", "H124": "F123 1.09"}, "bader_charges_e": {"N79": -1.64, "Ga85": 1.73, "F121": -0.8, "H122": 0.78, "F123": -0.73, "H124": 0.63}, "gap_eV": {"r²SCAN+rVV10": 2.89, "HSE06-D3(BJ)": 3.85}, "dipole_e_Å": -0.02, "other_bonds_since_the_reactants": "Ga88–F102 and Ga90–F123 formed"}, {"state": "intermediate 1", "is": "a minimum", "energy_eV": -0.45, "lengths_Å": {"Ga85–F121": 3.14, "F123–H122": 2.34, "N79–H124": 1.01, "F121–H122": 0.95, "F123–H124": 2.16, "Ga85–N79": 1.94}, "other_bonds_since_the_reactants": "Ga88–F102 and Ga90–F123 formed, and N79–Ga90 parted"}, {"state": "intermediate 2", "is": "a minimum", "energy_eV": -0.44, "lengths_Å": {"Ga85–F121": 3.04, "F123–H122": 4.99, "N79–H124": 1.01, "F121–H122": 0.95, "F123–H124": 2.03, "Ga85–N79": 1.95}, "other_bonds_since_the_reactants": "Ga90–F123 formed, and N79–Ga90 parted"}, {"state": "saddle 2", "is": "a saddle", "energy_eV": 0.69, "lengths_Å": {"Ga85–F121": 2.23, "F123–H122": 3.84, "N79–H124": 1.01, "F121–H122": 0.99, "F123–H124": 1.72, "Ga85–N79": 2.38}, "angles_deg": {"H122–F121–Ga85": 102, "N79–Ga85–F121": 167, "F121–H122–F123": 43, "H124–F123–H122": 103, "F123–H124–N79": 143, "Ga85–N79–H124": 56}, "imaginary_wavenumber_per_cm": 216, "stiff_vibrations_per_cm": [2862, 3307, 3504], "bonded_neighbours_Å": {"N79": "H124 1.01, Ga61 1.90, Ga73 1.90, Ga85 2.38", "Ga85": "F97 1.81, F123 2.05, F121 2.23, N91 1.96, N81 2.00, N79 2.38", "F121": "H122 0.99, Ga85 2.23", "H122": "F121 0.99", "F123": "Ga90 2.02, Ga85 2.05", "H124": "N79 1.01"}, "bader_charges_e": {"N79": -1.55, "Ga85": 1.88, "F121": -0.8, "H122": 0.78, "F123": -0.76, "H124": 0.4}, "gap_eV": {"r²SCAN+rVV10": 2.87, "HSE06-D3(BJ)": 3.83}, "dipole_e_Å": 0.09, "other_bonds_since_the_reactants": "Ga90–F123 formed, and N79–Ga90 parted"}, {"state": "intermediate 3", "is": "a minimum", "energy_eV": -0.32, "lengths_Å": {"Ga85–F121": 1.99, "F123–H122": 3.87, "N79–H124": 1.02, "F121–H122": 1.06, "F123–H124": 2.37, "Ga85–N79": 2.99}, "stiff_vibrations_per_cm": [1872, 3237, 3449], "bonded_neighbours_Å": {"N79": "H124 1.02, Ga73 1.93, Ga61 1.93, Ga90 1.97", "Ga85": "F97 1.82, F123 1.87, F121 1.99, N91 1.97, N81 2.13", "F121": "H122 1.06, Ga85 1.99", "H122": "F121 1.06, F99 1.26", "F123": "Ga85 1.87, Ga90 2.13", "H124": "N79 1.02"}, "bader_charges_e": {"N79": -1.48, "Ga85": 1.91, "F121": -0.76, "H122": 0.76, "F123": -0.76, "H124": 0.36}, "gap_eV": {"r²SCAN+rVV10": 2.88, "HSE06-D3(BJ)": 3.84}, "dipole_e_Å": 0.09, "other_bonds_since_the_reactants": "Ga85–F123, Ga90–F123 and F99–H122 formed"}, {"state": "intermediate 4", "is": "a minimum", "energy_eV": 0.19, "lengths_Å": {"Ga85–F121": 2.18, "F123–H122": 1.68, "N79–H124": 1.02, "F121–H122": 0.95, "F123–H124": 2.38, "Ga85–N79": 3.11}, "other_bonds_since_the_reactants": "Ga85–F99, Ga85–F123 and Ga90–F123 formed"}, {"state": "saddle 3", "is": "a saddle", "energy_eV": 0.21, "lengths_Å": {"Ga85–F121": 2.08, "F123–H122": 1.4, "N79–H124": 1.02, "F121–H122": 1.0, "F123–H124": 2.54, "Ga85–N79": 3.14}, "angles_deg": {"H122–F121–Ga85": 85, "N79–Ga85–F121": 122, "F121–H122–F123": 145, "H124–F123–H122": 120, "F123–H124–N79": 96, "Ga85–N79–H124": 17}, "stiff_vibrations_per_cm": [2666, 3228, 3465], "bonded_neighbours_Å": {"N79": "H124 1.02, Ga73 1.93, Ga61 1.94, Ga90 1.97", "Ga85": "F97 1.79, F99 1.99, F121 2.08, F123 2.36, N91 1.96, N81 2.14", "F121": "H122 1.00, Ga85 2.08", "H122": "F121 1.00", "F123": "Ga90 2.04, Ga85 2.36", "H124": "N79 1.02"}, "bader_charges_e": {"N79": -1.49, "Ga85": 1.91, "F121": -0.77, "H122": 0.78, "F123": -0.79, "H124": 0.39}, "gap_eV": {"r²SCAN+rVV10": 2.88, "HSE06-D3(BJ)": 3.83}, "dipole_e_Å": 0.1, "other_bonds_since_the_reactants": "Ga85–F99 and Ga90–F123 formed"}, {"state": "the path's end", "is": "a minimum", "energy_eV": -0.18, "lengths_Å": {"Ga85–F121": 1.82, "F123–H122": 0.95, "N79–H124": 1.01, "F121–H122": 1.6, "F123–H124": 3.7, "Ga85–N79": 3.29}, "stiff_vibrations_per_cm": [3264, 3370, 3511], "bonded_neighbours_Å": {"N79": "H124 1.01, Ga61 1.93, Ga73 1.93, Ga90 1.94", "Ga85": "F97 1.79, F121 1.82, F99 2.09, N91 2.01, N81 2.13", "F121": "Ga85 1.82", "H122": "F123 0.95", "F123": "H122 0.95", "H124": "N79 1.01"}, "bader_charges_e": {"N79": -1.52, "Ga85": 1.91, "F121": -0.73, "H122": 0.78, "F123": -0.81, "H124": 0.44}, "gap_eV": {"r²SCAN+rVV10": 2.9, "HSE06-D3(BJ)": 3.86}, "dipole_e_Å": -0.16, "other_bonds_since_the_reactants": "Ga85–F99 formed"}, {"state": "the surface after the step", "is": "a minimum", "lengths_Å": {"Ga85–F121": 1.78, "N79–H124": 1.01, "Ga85–N79": 3.12}, "stiff_vibrations_per_cm": [3235, 3574], "bonded_neighbours_Å": {"N79": "H124 1.01, Ga61 1.93, Ga73 1.93, Ga90 1.94", "Ga85": "F121 1.78, F97 1.78, N91 1.93, N81 1.98", "F121": "Ga85 1.78", "H124": "N79 1.01"}, "bader_charges_e": {"N79": -1.5, "Ga85": 1.83, "F121": -0.73, "H124": 0.4}, "gap_eV": {"r²SCAN+rVV10": 2.9, "HSE06-D3(BJ)": 3.87}, "band_edges_from_the_vacuum_eV": {"r²SCAN+rVV10": {"highest_filled": -8.24, "lowest_empty": -5.34}, "HSE06-D3(BJ)": {"highest_filled": -8.88, "lowest_empty": -5.01}}, "dipole_e_Å": -0.1}, {"state": "the leaving gas", "is": "a molecule of HF", "lengths_Å": {"F123–H122": 0.92}, "stiff_vibrations_per_cm": [4055], "bonded_neighbours_Å": {"H122": "F123 0.92", "F123": "H122 0.92"}, "bader_charges_e": {"H122": 0.77, "F123": -0.77}, "homo_lumo_gap_eV": {"r²SCAN+rVV10": 9.72, "HSE06-D3(BJ)": 10.73}}]}, "structures": {"about": "Positions in Å of the reacting groups and the atoms that hold them, with the vacuum along +z. The minima and saddles are r²SCAN+rVV10's. The slab is periodic in its plane, so two bonded atoms may be printed a cell apart.", "the path's start": "Ga61 -3.73 6.81 14.01; Ga73 -2.50 4.57 15.86; N79 -3.46 6.25 15.87; N81 -0.60 7.76 15.82; Ga85 -2.31 7.59 16.64; Ga90 -5.20 6.04 16.87; N91 -3.20 9.29 16.71; F97 -2.12 6.98 18.40; F99 0.76 8.34 18.36; F121 -4.64 9.23 19.13; H122 -4.85 10.15 19.04; F123 -4.02 5.68 18.53; H124 -3.16 6.27 18.59", "saddle 1": "Ga61 -3.72 6.81 14.06; Ga73 -2.45 4.52 15.83; N79 -3.40 6.25 15.98; N81 -0.59 7.78 15.81; Ga85 -2.26 7.67 16.71; Ga90 -5.42 6.07 16.95; N91 -3.21 9.33 16.72; F97 -1.93 7.13 18.42; F99 0.85 8.38 18.34; F121 -4.20 8.02 19.11; H122 -3.35 7.61 19.17; F123 -4.00 5.47 18.20; H124 -3.48 5.83 17.30", "saddle 2": "Ga61 -3.69 6.82 13.95; Ga73 -2.44 4.52 15.87; N79 -3.27 6.22 15.70; N81 -0.61 7.81 15.90; Ga85 -2.13 7.70 17.19; Ga90 -5.31 5.99 17.17; N91 -3.21 9.27 16.74; F97 -1.27 6.59 18.32; F99 0.82 8.63 18.44; F121 -1.49 9.05 18.84; H122 -0.54 8.80 18.95; F123 -3.83 7.00 18.11; H124 -3.72 6.78 16.41", "saddle 3": "Ga61 -3.72 6.80 13.96; Ga73 -2.44 4.49 15.83; N79 -3.46 6.14 15.77; N81 -0.67 7.81 15.92; Ga85 -1.88 8.09 17.66; Ga90 -5.02 6.09 16.98; N91 -3.13 9.37 16.85; F97 -1.51 6.49 18.38; F99 -0.16 8.79 18.36; F121 -2.62 8.63 19.53; H122 -3.37 8.00 19.32; F123 -3.98 7.23 18.32; H124 -2.78 6.81 16.13", "the path's end": "Ga61 -3.72 6.82 13.95; Ga73 -2.45 4.52 15.85; N79 -3.49 6.15 15.74; N81 -0.65 7.83 15.91; Ga85 -1.78 8.18 17.69; Ga90 -5.10 6.02 16.81; N91 -3.16 9.33 16.81; F97 -2.14 6.49 18.13; F99 0.20 8.43 18.31; F121 -2.15 9.01 19.26; H122 -3.67 8.57 19.47; F123 -4.53 8.26 19.19; H124 -2.88 6.80 16.22"}, "notes_on_the_results": {"doubts": ["Intermediate 4 lies 0.51 eV above intermediate 3. No path up to it was converged, so a higher saddle may lie there.", "Another proposed path, which might be lower, came to nothing in DFT. What stays took another site.", "By the path's start F102 has already moved by over 1 Å, with Ga88–F102 formed. No saddle was located for that, and one may lie higher."]}, "run_times": ["search for the step's paths with the learned potential PET-MAD and D3(BJ) (124 atoms): 4,319 s on 16 vCPUs (AMD EPYC).", "starts for a second search with the learned potential PET-MAD and D3(BJ) (124 atoms): 214 s on 8 vCPUs (Intel Xeon).", "searches for saddles and their ends with a learned potential, and not DFT (124 atoms): 74 s on one shared H100.", "single points on a second search's paths with the learned potential PET-MAD and D3(BJ) (124 atoms): 142 s on 4 vCPUs (Intel Xeon).", "r²SCAN+rVV10 relaxation in VASP, with the learned potential PET-MAD choosing the steps, 8 runs (120 to 124 atoms): 441 to 4,346 s each on 32 vCPUs (AMD EPYC, Intel Xeon).", "r²SCAN+rVV10 single point in VASP, after a rough start in RPBE, 17 runs (120 to 124 atoms): 297 to 1,772 s each on 32 vCPUs (AMD EPYC, Intel Xeon).", "r²SCAN+rVV10 relaxation of a molecule in VASP, with the learned potential PET-MAD choosing the steps, 2 runs (2 atoms): 68 to 112 s each on 8 vCPUs (AMD EPYC).", "r²SCAN+rVV10 single point of a molecule in VASP, after a rough start in RPBE, 2 runs (2 atoms): 94 to 99 s each on 8 vCPUs (AMD EPYC).", "r²SCAN+rVV10 search for saddles and their ends in VASP, with the learned potential PET-MAD choosing the steps (124 atoms): 46,167 s on 32 vCPUs (AMD EPYC).", "search for the lowest product with the learned potential PET-MAD and D3(BJ), 2 runs (122 to 124 atoms): 293 to 353 s each on 16 vCPUs (AMD EPYC).", "first guesses at the step's saddles with the learned potential PET-MAD and D3(BJ) (122 atoms): 240 s on 16 vCPUs (AMD EPYC).", "relaxations with a learned potential, and not DFT (122 atoms): 46 s on one shared H100.", "checks of the proposed structures with the learned potential PET-MAD and D3(BJ) (122 atoms): 17 s on 8 vCPUs (AMD EPYC).", "rev-vdW-DF2 single point of a molecule in VASP, after a rough start in RPBE, 2 runs (2 atoms): 29 to 34 s each on 8 vCPUs (AMD EPYC).", "RPBE single point of a molecule in VASP, after a rough start in RPBE, 2 runs (2 atoms): 17 to 20 s each on 8 vCPUs (AMD EPYC).", "HSE06-D3(BJ) single point of a molecule in VASP, after a rough start in RPBE, 2 runs (2 atoms): 25 to 30 s each on 8 vCPUs (AMD EPYC).", "rev-vdW-DF2 single point in VASP, after a rough start in RPBE, 8 runs (120 to 124 atoms): 231 to 380 s each on 16 vCPUs (AMD EPYC, Intel Xeon).", "RPBE single point in VASP, after a rough start in RPBE, 8 runs (120 to 124 atoms): 197 to 302 s each on 16 vCPUs (AMD EPYC, Intel Xeon).", "HSE06-D3(BJ) single point in VASP, after a rough start in RPBE, 8 runs (120 to 124 atoms): 729 to 1,231 s each on 32 vCPUs (AMD EPYC, Intel Xeon).", "r²SCAN+rVV10 force constants by finite differences in VASP, 8 runs (120 to 124 atoms): 6,372 to 11,288 s each on 32 vCPUs (AMD EPYC, Intel Xeon).", "r²SCAN+rVV10 force constants by finite differences in VASP, 2 runs (2 atoms): 240 to 263 s each on 8 vCPUs (AMD EPYC)."]}